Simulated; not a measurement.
{"formula": "MnPS3", "space_group": "C2/m", "property": "relaxed structure and ground state", "method": {"name": "PBE", "program": "dft", "in_general": "The crystal is relaxed with density functional theory in a plane-wave PAW code, using PBE, a GGA functional, with spin. DFT starts from a learned potential's guess (PET-MAD or PET-OMat) where that lies near the starting structure, and from the starting structure too where the guess goes far. A few collinear magnetic orders are tried wherever a moment survives, and the relaxation keeps the starting symmetry unless such an order lowers it. All this is at 0 K, for perfectly ordered crystals, without zero-point energy, spin–orbit coupling, a Hubbard U or long-range dispersion forces."}, "values": {"volume_Å3_per_atom": 23.75, "density_g_per_cm3": 2.55, "formation_energy_eV_per_atom": -0.405, "band_gap_eV": 1.27, "least_direct_gap_eV": 1.35, "magnetic_order": "antiferromagnetic", "net_spin_moment_μB_per_formula_unit": 0.0, "largest_atomic_spin_moment_μB": 4.18}, "structure": {"cell": {"a": 6.059, "b": 10.497, "c": 7.741, "beta": 105.29}, "sites": [["Mn", "4g", 0, 0.1668, 0], ["P", "4i", 0.45, 0, 0.852], ["S", "4i", 0.2459, 0, 0.2163], ["S", "8j", 0.2365, 0.3365, 0.2164]], "relaxed_in": "PBE", "starting_structure": "a calculated one from the Materials Project", "before_relaxation": {"space_group": "C2/m", "cell": {"a": 6.076, "b": 10.515, "c": 7.053, "beta": 106.48}, "sites": [["Mn", "4g", 0, 0.1668, 0], ["P", "4i", 0.4462, 0, 0.8378], ["S", "4i", 0.2564, 0, 0.2391], ["S", "8j", 0.2405, 0.3387, 0.2391]]}}, "notes_on_the_results": {"notes": ["Relaxed MnPS₃: space group C2/m, 10 atoms in the primitive cell, 23.75 Å³ per atom, 2.55 g/cm³", "Neighbours: Mn has 6 S at 2.60 Å [MnS₆ octahedron, angles 85 to 96°]. P has 3 S at 2.05 Å and 1 P at 2.21 Å. S1 has 1 P at 2.05 Å and 2 Mn at 2.60 Å. S2 has 1 P at 2.05 Å and 2 Mn at 2.60 Å. The shortest Mn–Mn distance is 3.50 Å.", "The strongest bonds, judged by their lengths, form layers, and the shortest contact between those is S–S at 4.65 Å.", "Formation energy: −0.405 eV per atom, from α-Mn (space group I-43m, taken as ferrimagnetic, unlike the real metal), black P (space group Cmce; measured enthalpies usually start from red P or else from white P, which lies higher) and orthorhombic S₈ (space group Fddd).", "Magnetism: antiferromagnetic, with no net moment. Spins are opposed in all of the Mn–Mn pairs at 3.50 Å. The spins form alternating (010) layers, 1.8 to 3.5 Å apart. The moments within atomic spheres, whose radii are about 0.4 of each atom's shortest bond and so grow with it, are Mn ±4.18 μB.", "This is the lowest state found from 15 collinear starts. On the structure relaxed from parallel spins, rougher runs with fewer k-points give the states these energies in meV per Mn, by the share of Mn–Mn pairs that are opposed: all at 3.52 Å and none at 7.75 Å, −94; this order (all at 3.52 Å and all at 7.75 Å), −94; 1/3 at 3.52 Å and half at 7.75 Å, −58; 1/3 at 3.52 Å and all at 7.75 Å, −58; parallel, 0. With each relaxed and with the full k-points, this state lies 96 meV per Mn below parallel spins. The list leaves out further states, from −58 up.", "Band gap (PBE): 1.27 eV, indirect, from a point near k = (0.36, 0, −0.48) to a point near k = (0.66, 0, −0.28). The least direct gap is 1.35 eV, at a point near k = (0.57, 0, −0.64). Here k is in the reciprocal axes of the conventional cell."]}, "run_times": {"this_calculation": ["PBE single point, 16 runs (spin-polarised): from 6 s (10 atoms, 48 k-points, light settings) to 28 s (10 atoms, 192 k-points) on 4 vCPUs, summing to 3.5 min.", "PBE single point, 5 runs (20 atoms, spin-polarised, light settings): from 5 s (80 k-points) to 18 s (96 k-points) on 16 vCPUs, summing to 50 s.", "PBE relaxation, 3 runs (10 atoms, 180 k-points, spin-polarised): from 14 s (2 steps) to 25 s (11 steps) on 16 vCPUs, summing to 62 s.", "PBE relaxation, 3 runs (10 atoms, spin-polarised): from 19 s (40 k-points, 2 steps) to 66 s (48 k-points, 11 steps) on 4 vCPUs (Intel Xeon), summing to 2.1 min.", "PBE single point with band energies, 3 runs (10 atoms, 180 k-points, spin-polarised): from 9 s (bands at 20 k-points) to 15 s (bands at 110 k-points) on 16 vCPUs (AMD EPYC), summing to 34 s.", "Together these used 61 vCPU-minutes."]}}